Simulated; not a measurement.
{"formula": "Cu2VTe3", "space_group": "C2/m", "property": "electric field gradients and quadrupole couplings", "method": {"name": "r²SCAN", "program": "dft", "known_error": "In our tests on 74 crystals, none a known magnet or with a U, 83 quadrupole couplings lay typically 10% from the measured ones, but small ones can be far off, and in four salts with nearly degenerate d orbitals Fe's Mössbauer splittings were mostly 1.6 to 3 times too large."}, "notes": ["The gradients are for atoms at rest. Vzz is the tensor's principal value of largest size. A coupling is the size of eQVzz/h, for the isotope's tabulated quadrupole moment Q (Stone, IAEA, INDC(NDS)-0833, 2021). A site's number counts its element's sites in the structure's order.", "Spin–orbit coupling is left out, which can move the gradients at and beside Te. In our tests it moved some heavy elements' by next to nothing, and Bi's in Bi₂Se₃ by over half.", "The gradients are those of the magnetic state, whose order, uneven filling of the orbitals or slight distortion can give a site a gradient or an asymmetry that the structure's symmetry forbids. Where it makes a site's atoms differ, the largest is given. An NQR line leaves out the hyperfine field of that order, which would split it.", "The remaining notes are on the crystal's structure and ground state.", "r²SCAN can give a metal moments that are too large, or that the real one lacks, and can choose the wrong order."], "caution": "Some of these results are doubtful; see the notes after them.", "values": {"sites": {"Cu1": {"Vzz_1e21_V_per_m2": 1.95, "asymmetry": 0.29, "Vzz_axis": "at 13° to its shortest bond (to Te)", "isotope": "63Cu", "quadrupole_coupling_size_MHz": 10.4, "highest_NQR_line_MHz": 5.25}, "Cu2": {"Vzz_1e21_V_per_m2": 2.29, "asymmetry": 0.78, "Vzz_axis": "at 70° to its shortest bond (to Te)", "isotope": "63Cu", "quadrupole_coupling_size_MHz": 12.2, "highest_NQR_line_MHz": 6.69}, "V": {"Vzz_1e21_V_per_m2": 1.62, "asymmetry": 0.93, "isotope": "51V", "quadrupole_coupling_size_MHz": 2.04, "highest_NQR_line_MHz": 0.396}, "Te1": {"Vzz_1e21_V_per_m2": 11.0, "asymmetry": 0.17}, "Te2": {"Vzz_1e21_V_per_m2": -13.6, "asymmetry": 0.56}, "Te3": {"Vzz_1e21_V_per_m2": -17.1, "asymmetry": 0.1}}}, "structure": {"cell": {"a": 19.845, "b": 3.979, "c": 7.095, "beta": 96.87}, "sites": [["Cu", "4i", 0.0448, 0, 0.1544], ["Cu", "4i", 0.2856, 0, 0.576], ["V", "4i", 0.3495, 0, 0.9426], ["Te", "4i", 0.0868, 0, 0.8342], ["Te", "4i", 0.2485, 0, 0.2102], ["Te", "4i", 0.4157, 0, 0.6361]], "relaxed_in": "r²SCAN", "starting_structure": "a calculated one from the Alexandria database"}, "ground_state": {"method": "r²SCAN", "program": "dft", "energy_above_hull_meV_per_atom": 35, "magnetic_order": "ferromagnetic", "kind_of_order_is_decided_in_this_method": false}, "notes_on_the_results": {"notes": ["By Löwdin's projections, Cu1's d orbitals hold 9.74 electrons, and dxy + dx²−y² − (dxz + dyz)/2 − dz² is +0.06, with z along the axis of Vzz; Cu2's d orbitals hold 9.79 electrons, and dxy + dx²−y² − (dxz + dyz)/2 − dz² is +0.03, with z along the axis of Vzz. These counts move charge from anions to cations, so they compare only between sites with like neighbours, and to about 0.03 electron. A positive imbalance makes Vzz more positive, but uneven p orbitals, which aren't counted, often outweigh it.", "At V, Te1, Te2 and Te3, a coarser mesh of k-points may change the gradient by up to a quarter, or by 0.04 × 10²¹ V/m² where it is small.", "Where the asymmetry is near 1, Vzz's sign and axis say little.", "The remaining notes are on the crystal's structure and ground state.", "The magnetic order is undecided, since the lowest states are too close to rank with confidence."]}, "run_times": {"this_property": ["r²SCAN single point with electric field gradients, 2 runs (12 atoms, spin-polarised): 98 s (360 k-points) and 3.6 min (768 k-points) on 16 vCPUs (Intel Xeon).", "r²SCAN single point (12 atoms, 640 k-points, spin-polarised): 3.3 min on 16 vCPUs (Intel Xeon).", "Together these used 2.3 vCPU-hours."]}}